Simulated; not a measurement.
{"formula": "MgHg2Cd2Se5", "space_group": "I-4m2", "property": "vacancy", "of": {"defect": "Hg vacancy", "charge": 0}, "method": {"name": "r²SCAN+rVV10 supercell, relaxed in a fixed cell", "program": "dft", "known_error": "In 25 pure metals the vacancy's energy was 0.3 eV from the measured one on average and up to 1.1 eV off, and five vacancies other than O's in compounds with a gap were 0.2 to 1.1 eV too low; no alloy or metallic compound was checked, and of magnetic compounds only two oxides, whose O vacancies were 0.3 and 0.9 eV too high."}, "notes": ["It is in a supercell of 90 atoms that repeats every 12.9 Å.", "In the compound the chemical potential of Hg is at most its element's, and wherever it is lower, the vacancy costs less by as much.", "Only the neutral defect was calculated, though in a crystal with a gap a charged one may cost less.", "The values leave out spin–orbit coupling.", "The remaining notes are on the crystal's structure and ground state.", "Without spin–orbit coupling, a narrow gap in r²SCAN+rVV10 of a compound of Sb, Te, Hg or Tl can be too wide as well as too narrow."], "caution": "Some of these results are doubtful; see the notes after them.", "values": {"formation_energy_with_its_atom_put_in_its_element_eV": 2.01, "element_as": "solid Hg (space group R-3m)", "change_of_net_moment_muB": 0.0}, "structure": {"cell": {"a": 4.307, "c": 30.334}, "sites": [["Mg", "2a", 0, 0, 0], ["Hg", "4e", 0, 0, 0.1987], ["Cd", "4e", 0, 0, 0.403], ["Se", "2c", 0, 0.5, 0.25], ["Se", "4f", 0, 0.5, 0.0463], ["Se", "4f", 0, 0.5, 0.6473]], "relaxed_in": "r²SCAN+rVV10", "starting_structure": "a calculated one, made by putting other elements into a structure from the Materials Project or the Crystallography Open Database and relaxing it with the learned potential PET-OMat"}, "ground_state": {"method": "r²SCAN+rVV10", "program": "dft", "energy_above_hull_meV_per_atom": 19, "magnetic_order": "none"}, "notes_on_the_results": {"notes": ["With no atom moved, it would take 2.74 eV in a run without spin, and perhaps far less with spin.", "Relaxing moves the nearest atoms: 4 Se by 0.35 to 0.72 Å inwards. The distances that shorten by 0.4 Å or more, to under 3.6 Å, are 1 Se–Se from 4.31 to 2.40 Å and 1 Hg–Hg from 4.31 to 3.53 Å.", "The crystal's gap in r²SCAN+rVV10 is 0.50 eV, and the vacancy leaves no level deep in it, and no free electrons or holes.", "A learned potential (PET-OMat) gave DFT its first guess, and found no other low minimum by pushing the atoms around this vacancy. Three further starting structures for DFT had a new bond between two of the vacancy's anions. One of those gave the lowest form. Also relaxed: the same site from a starting structure with bonded anions, 0.04 eV higher (its largest move is Se's 0.95 Å and its shortest new contact is Se–Se at 2.41 Å); the same site from its first guess, 0.06 eV higher (its largest move is Se's 0.37 Å); the same site from a starting structure with bonded anions, 0.22 eV higher (its largest move is Se's 1.07 Å and its shortest new contact is Se–Se at 2.40 Å)."]}, "run_times": {"this_property": ["The learned potential PET-OMat, relaxations of a supercell with a vacancy (89 atoms, 1 defect position): 42 s on 16 vCPUs (AMD EPYC).", "r²SCAN+rVV10 relaxation in a fixed cell, 6 runs (9 k-points): from 98 s (89 atoms, 4 steps) to 5.8 min (90 atoms, 6 steps) on 16 vCPUs (Intel Xeon), summing to 25 min.", "r²SCAN+rVV10 single point, 14 runs (89 atoms): from 46 s (16 k-points) to 6.5 min (9 k-points, spin-polarised) on 16 vCPUs, summing to 50 min.", "r²SCAN+rVV10 single point (10 atoms, 81 k-points): 22 s on 4 vCPUs (Intel Xeon Platinum 8488C).", "Together these used 20 vCPU-hours.", "Its runs, timed or not, include those on the perfect crystal, but not any shared ones behind its element's energy."]}}